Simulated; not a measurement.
{"material": "amorphous SiO₂/largely crystalline HfO₂ with an oxide layer of 75% Ge and 25% Ta", "family": "dipole layers between amorphous silica and largely crystalline hafnia", "design": {"dopant": "Ta", "codopant": "Ge", "share": 75}, "added_cations_1e14_per_cm2": {"Ge": 5.44, "Ta": 1.81}, "method": "Learned potentials made this structure. NEP89 quenched the two films, and PET-MAD relaxed them, and then, with every mass set to 25 u, melted the middle of the stack at 5000 K, held it at 3200 K for 4.5 ps, cooled it to 1400 K in 9 ps and then to 100 K, and relaxed it. r²SCAN at 500 eV (PAW, Γ point, dipole correction) then relaxed it for up to 12 steps, towards 0.12 eV/Å. Atoms tagged 0 stayed where the potentials put them, and those tagged 2 moved as one body. The undoped stacks' and crystalline oxides' values were calculated beforehand in the DFT code, with the same PAW files. A threshold shift is the vacuum step of a blank, which is the same stack with a layer of HfO₂, less this stack's.", "check_against_measurements": "This method missed its check: for six elements, differences between mean shifts were 0.32 V off, where 0.25 was allowed and predicting no change gives 0.44. That supports a large change's direction, and not its size. The other quantities are unchecked. No measured shift was compared for Ge.", "limits": "There is no silicon channel, gate metal or fixed charge, and the layer was put at the interface by hand. The potentials have no explicit long-range electrostatics. PET-MAD's energies favour large dipoles more than r²SCAN's do, so it probably exaggerates differences between layers. The slab's free faces can set its gap. The melt's height is fixed by an assumed volume for each oxide, which the added thickness mostly repeats.", "note": "This is one small glass. Its step scatters from glass to glass by 0.6 to 1.2 V, depending on the layer, so only the mean of many is a prediction. A state's shares are as the DFT code divides it among the atoms, and another division would give other shares.", "zero_of_the_shifts": "The blank only adds HfO₂ to HfO₂, which should shift nothing, yet its vacuum step lies 0.26 ± 0.05 V from that of the stack with no layer, for an unknown cause. So the zero of these shifts is unsure by about that much, and those from the blank were mostly more negative than the measured ones. This layer's mean shift is negative from the blank and positive from the stack with no layer, so the calculation doesn't show which way it moves a threshold.", "threshold_shift_of_all_cells_V": {"mean": -0.209, "standard_error": 0.072, "cells": 126, "mean_from_the_stack_with_no_layer": 0.06}, "r2SCAN": {"vacuum_step_hafnia_less_silica_eV": -1.345, "slab_gap_eV": 3.757, "highest_filled_state_shares": {"Si": 0.0, "O": 0.95, "Hf": 0.05, "Ge": 0.0, "Ta": 0.0}, "lowest_empty_state_shares": {"Si": 0.0, "O": 0.37, "Hf": 0.13, "Ge": 0.01, "Ta": 0.5}, "threshold_shift_V": -0.199, "largest_force_left_eV_per_angstrom": 0.113, "dopants": {"Ge": {"effective_coordination_number": 4.14, "oxygen_bond_angstrom": 1.762, "share_of_its_oxygens_on_Si": 0.23, "share_of_its_oxygens_on_Hf": 0.59}, "Ta": {"effective_coordination_number": 5.07, "oxygen_bond_angstrom": 1.936, "share_of_its_oxygens_on_Si": 0.18, "share_of_its_oxygens_on_Hf": 0.64}}, "Si_O_Si_bridges": 42, "oxygens_on_one_Si": 12, "O_O_bonds": 0}, "structure_from_the_learned_potentials": {"cell_angstrom": [10.5, 10.5, 29.0], "elements": "Si O Si Si Si O O O O Si O O Si O O O O O Si O O Si O O Si Si O Si O Si O O O O Si O O Si O Si O O O Si Si O Si Si Si O Si O O O Si O O O O O O O O Si O O O O O Si O O Hf O Hf O O O O O O Hf O O O Hf Hf O Hf O O Hf Hf Hf O O Hf O Hf O O Hf Hf Hf O Hf O O O Hf O O Hf Hf Hf O O O O O O Hf O O Hf O O O O O O O O O O Hf O O Hf Hf O O O O O O O O O O O O O Ge O Ge Ta O O Ta Ge Ge O O Ge O O O Ge", "tags": "0000100111000100000111001101100111011011100001101100001110011011110010002212121222122121222221112111211221222211221221211221112222211111121111111111111111111111111111111", "positions_angstrom": [[8.664, 9.329, 6.19], [10.185, 8.838, 6.129], [7.684, 6.596, 6.043], [7.259, 2.282, 8.469], [0.664, 7.973, 12.377], [2.057, 10.131, 6.111], [5.978, 1.662, 7.675], [2.826, 5.486, 11.087], [3.324, 10.284, 15.106], [2.91, 2.434, 8.991], [9.453, 3.037, 5.196], [3.985, 9.291, 7.586], [4.941, 5.082, 6.216], [9.656, 9.929, 9.785], [10.035, 4.465, 7.445], [1.264, 8.725, 8.175], [8.048, 9.364, 7.71], [1.68, 3.224, 8.242], [7.469, 8.053, 8.51], [3.134, 10.004, 11.77], [3.575, 7.33, 9.408], [2.273, 0.759, 11.296], [6.226, 5.941, 5.7], [8.746, 0.332, 5.58], [5.358, 4.432, 9.134], [4.018, 6.47, 10.72], [8.416, 2.32, 7.354], [8.654, 0.448, 10.606], [4.263, 3.269, 9.099], [5.539, 1.998, 6.129], [4.389, 0.881, 5.859], [9.79, 4.785, 17.388], [1.065, 8.333, 10.823], [7.723, 1.285, 9.617], [3.386, 0.126, 6.9], [2.813, 2.108, 10.586], [0.544, 5.009, 9.916], [2.026, 5.938, 6.064], [7.684, 9.943, 11.45], [4.519, 9.21, 11.698], [6.826, 3.732, 9.07], [6.88, 1.986, 5.207], [7.811, 8.13, 5.442], [4.512, 8.522, 8.887], [0.859, 4.606, 8.359], [9.215, 1.528, 11.687], [8.625, 1.841, 13.196], [1.22, 8.806, 6.553], [1.272, 5.201, 11.371], [5.273, 5.474, 10.384], [9.922, 4.499, 5.816], [8.8, 5.603, 5.421], [1.813, 5.718, 7.664], [5.887, 7.891, 8.369], [1.953, 9.436, 15.026], [1.149, 3.877, 12.27], [1.504, 8.626, 13.629], [4.932, 5.23, 7.82], [3.539, 5.602, 5.598], [1.398, 0.243, 10.049], [1.753, 1.322, 12.726], [0.9, 5.006, 5.3], [4.973, 9.458, 10.143], [0.702, 9.362, 9.618], [8.04, 7.652, 9.982], [1.982, 2.867, 14.924], [4.967, 3.49, 5.905], [1.839, 7.519, 5.81], [0.723, 6.36, 12.358], [8.409, 1.913, 5.782], [7.998, 6.759, 7.657], [3.024, 1.074, 8.144], [6.071, 5.098, 22.278], [7.183, 3.349, 21.988], [4.629, 10.267, 19.64], [9.904, 10.346, 21.79], [0.901, 2.654, 17.481], [7.513, 1.6, 23.802], [3.435, 2.484, 17.48], [4.704, 1.596, 23.754], [9.903, 3.342, 21.786], [3.407, 10.346, 23.377], [3.339, 8.6, 19.76], [1.935, 10.345, 21.985], [7.184, 10.351, 21.988], [4.645, 0.606, 16.405], [0.819, 1.596, 22.267], [5.628, 9.665, 17.863], [0.821, 8.596, 22.27], [2.263, 8.597, 23.799], [2.262, 1.598, 23.793], [8.659, 3.346, 23.375], [0.821, 5.095, 22.268], [6.766, 8.099, 18.376], [5.78, 1.507, 20.224], [7.234, 3.782, 18.121], [6.072, 8.6, 22.276], [0.304, 7.136, 18.046], [9.754, 7.073, 19.737], [8.703, 1.742, 16.562], [4.655, 10.349, 21.794], [4.101, 6.409, 19.757], [5.642, 3.644, 14.01], [8.658, 10.348, 23.377], [7.515, 5.097, 23.804], [1.845, 8.624, 18.371], [9.957, 1.597, 23.746], [4.705, 5.097, 23.752], [1.933, 6.846, 21.986], [6.069, 1.599, 22.277], [0.638, 10.406, 18.173], [8.377, 1.274, 19.199], [3.407, 6.845, 23.378], [3.405, 3.346, 23.377], [0.009, 1.793, 15.757], [9.902, 6.845, 21.786], [4.705, 8.596, 23.749], [2.33, 4.984, 16.487], [2.262, 5.096, 23.798], [0.563, 8.674, 20.128], [5.569, 5.018, 20.146], [8.661, 6.846, 23.377], [7.515, 8.602, 23.803], [7.982, 6.307, 19.137], [1.145, 5.171, 18.166], [0.484, 5.395, 20.049], [4.654, 6.846, 21.793], [9.957, 5.094, 23.743], [4.654, 3.346, 21.794], [1.934, 3.348, 21.981], [9.957, 8.591, 23.746], [3.322, 1.612, 19.861], [8.588, 8.835, 19.092], [0.701, 1.481, 20.095], [5.948, 8.561, 20.13], [9.718, 10.479, 19.694], [5.854, 1.773, 17.72], [7.183, 6.85, 21.993], [4.74, 3.181, 19.606], [3.759, 6.59, 16.435], [7.358, 6.418, 16.738], [3.161, 4.576, 19.366], [7.674, 8.304, 15.142], [9.606, 8.367, 12.513], [5.125, 7.396, 15.255], [3.95, 3.518, 12.959], [8.407, 0.342, 13.848], [4.691, 2.352, 15.265], [3.138, 10.434, 17.973], [2.28, 8.233, 16.201], [4.538, 4.785, 15.59], [7.174, 2.588, 13.265], [6.98, 7.818, 12.823], [8.116, 8.229, 11.602], [5.095, 6.815, 18.025], [7.576, 2.042, 17.859], [1.887, 1.44, 18.579], [6.152, 0.003, 15.331], [6.815, 5.276, 14.198], [6.978, 9.643, 13.938], [3.323, 3.499, 16.005], [6.768, 6.781, 15.036], [0.751, 10.486, 15.426], [2.644, 6.72, 18.273], [2.303, 2.932, 13.149], [9.781, 2.526, 14.087], [5.423, 9.885, 12.83], [4.315, 7.586, 11.868], [8.161, 5.199, 17.748]]}, "structure_after_r2SCAN": {"cell_angstrom": [10.5, 10.5, 29.0], "elements": "Si O Si Si Si O O O O Si O O Si O O O O O Si O O Si O O Si Si O Si O Si O O O O Si O O Si O Si O O O Si Si O Si Si Si O Si O O O Si O O O O O O O O Si O O O O O Si O O Hf O Hf O O O O O O Hf O O O Hf Hf O Hf O O Hf Hf Hf O O Hf O Hf O O Hf Hf Hf O Hf O O O Hf O O Hf Hf Hf O O O O O O Hf O O Hf O O O O O O O O O O Hf O O Hf Hf O O O O O O O O O O O O O Ge O Ge Ta O O Ta Ge Ge O O Ge O O O Ge", "tags": "0000100111000100000111001101100111011011100001101100001110011011110010002212121222122121222221112111211221222211221221211221112222211111121111111111111111111111111111111", "positions_angstrom": [[8.664, 9.329, 6.19], [10.185, 8.838, 6.129], [7.684, 6.596, 6.043], [7.259, 2.282, 8.469], [0.444, 7.843, 12.302], [2.057, 10.131, 6.111], [5.978, 1.662, 7.675], [2.676, 5.484, 11.173], [2.99, 9.696, 15.197], [2.881, 2.42, 9.002], [9.453, 3.037, 5.196], [3.985, 9.291, 7.586], [4.941, 5.082, 6.216], [9.633, 9.898, 9.801], [10.035, 4.465, 7.445], [1.264, 8.725, 8.175], [8.048, 9.364, 7.71], [1.68, 3.224, 8.242], [7.469, 8.053, 8.51], [3.061, 10.058, 11.867], [3.557, 7.312, 9.384], [2.143, 0.7, 11.238], [6.226, 5.941, 5.7], [8.746, 0.332, 5.58], [5.32, 4.421, 9.142], [3.884, 6.433, 10.721], [8.416, 2.32, 7.354], [8.538, 0.345, 10.581], [4.235, 3.248, 9.139], [5.539, 1.998, 6.129], [4.389, 0.881, 5.859], [9.308, 4.091, 17.224], [0.991, 8.247, 10.807], [7.749, 1.322, 9.613], [3.386, 0.126, 6.9], [2.697, 2.073, 10.587], [0.488, 4.907, 9.911], [2.026, 5.938, 6.064], [7.43, 9.836, 11.173], [4.38, 9.166, 11.724], [6.794, 3.728, 9.075], [6.88, 1.986, 5.207], [7.811, 8.13, 5.442], [4.512, 8.522, 8.887], [0.859, 4.606, 8.359], [8.979, 1.29, 11.825], [8.281, 1.455, 13.289], [1.22, 8.806, 6.553], [1.123, 5.098, 11.399], [5.146, 5.436, 10.407], [9.922, 4.499, 5.816], [8.8, 5.603, 5.421], [1.813, 5.718, 7.664], [5.887, 7.891, 8.369], [1.586, 8.929, 15.102], [0.934, 3.828, 12.369], [1.285, 8.314, 13.609], [4.932, 5.23, 7.82], [3.539, 5.602, 5.598], [1.438, 0.124, 9.935], [1.298, 1.158, 12.534], [0.9, 5.006, 5.3], [4.852, 9.445, 10.181], [0.649, 9.285, 9.602], [8.047, 7.563, 9.95], [1.57, 2.3, 14.949], [4.967, 3.49, 5.905], [1.839, 7.519, 5.81], [0.375, 6.24, 12.25], [8.409, 1.913, 5.782], [7.998, 6.759, 7.657], [3.024, 1.074, 8.144], [5.421, 4.28, 22.291], [6.533, 2.53, 22.0], [4.014, 9.455, 19.685], [9.254, 9.528, 21.803], [0.41, 2.047, 17.59], [6.863, 0.781, 23.814], [2.938, 1.776, 17.528], [4.054, 0.777, 23.766], [9.253, 2.523, 21.799], [2.757, 9.527, 23.39], [2.714, 7.816, 19.782], [1.285, 9.526, 21.998], [6.534, 9.532, 22.001], [4.231, -0.009, 16.518], [0.169, 0.777, 22.28], [5.095, 8.98, 17.918], [0.171, 7.777, 22.282], [1.612, 7.778, 23.812], [1.612, 0.78, 23.806], [8.009, 2.527, 23.388], [0.171, 4.276, 22.281], [6.207, 7.376, 18.398], [5.128, 0.68, 20.238], [6.799, 3.121, 17.986], [5.422, 7.781, 22.289], [-0.259, 6.395, 18.049], [9.198, 6.294, 19.746], [8.244, 1.043, 16.606], [4.005, 9.53, 21.807], [3.52, 5.632, 19.76], [5.221, 3.112, 14.118], [8.008, 9.53, 23.39], [6.865, 4.278, 23.817], [1.241, 7.883, 18.377], [9.306, 0.778, 23.759], [4.055, 4.279, 23.765], [1.283, 6.027, 21.999], [5.418, 0.78, 22.29], [0.06, 9.668, 18.195], [7.812, 0.541, 19.217], [2.757, 6.026, 23.391], [2.755, 2.527, 23.39], [-0.456, 1.263, 15.837], [9.252, 6.026, 21.799], [4.055, 7.777, 23.762], [1.879, 4.305, 16.489], [1.612, 4.277, 23.811], [-0.039, 7.909, 20.145], [4.958, 4.198, 20.132], [8.011, 6.028, 23.39], [6.865, 7.784, 23.816], [7.455, 5.538, 19.116], [0.628, 4.413, 18.154], [-0.124, 4.601, 20.011], [4.004, 6.028, 21.806], [9.307, 4.276, 23.756], [4.004, 2.528, 21.807], [1.284, 2.529, 21.994], [9.307, 7.773, 23.758], [2.679, 0.879, 19.933], [7.995, 8.077, 19.129], [0.087, 0.694, 20.12], [5.318, 7.746, 20.142], [9.123, 9.704, 19.708], [5.347, 1.195, 17.836], [6.533, 6.031, 22.006], [4.131, 2.375, 19.587], [3.245, 5.938, 16.47], [6.836, 5.79, 16.754], [2.554, 3.83, 19.348], [7.164, 7.727, 15.222], [9.452, 8.415, 12.415], [4.593, 6.838, 15.327], [3.555, 3.126, 13.082], [8.132, -0.088, 13.902], [4.271, 1.752, 15.333], [2.587, 9.727, 18.039], [1.763, 7.655, 16.222], [4.158, 4.169, 15.746], [6.802, 2.118, 13.381], [6.867, 7.665, 12.749], [7.952, 8.203, 11.546], [4.545, 6.092, 18.058], [7.093, 1.381, 17.878], [1.31, 0.7, 18.636], [5.868, -0.46, 15.541], [6.269, 4.837, 14.131], [6.698, 9.23, 14.104], [2.922, 2.846, 16.067], [6.232, 6.239, 15.113], [0.414, 10.01, 15.504], [2.085, 5.995, 18.257], [1.867, 2.65, 13.218], [9.381, 2.159, 14.236], [5.305, 9.724, 12.914], [4.148, 7.553, 11.876], [7.709, 4.536, 17.661]]}, "run_times": ["melt and quench of 2 cells with the learned potential PET-MAD, 64 runs (169 atoms): 2,138 to 6,758 s each on 4 vCPUs (AMD EPYC, Intel Xeon).", "r²SCAN relaxation, 127 runs (169 atoms): 109 to 902 s each on 16 vCPUs (AMD EPYC, Intel Xeon).", "HSE06 single point, 4 runs (169 atoms): 449 to 876 s each on 16 vCPUs (AMD EPYC, Intel Xeon)."]}